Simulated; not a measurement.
{"formula": "LaY2Sb2", "space_group": "P4/mbm", "property": "magnetic ground state among collinear orders", "method": {"name": "r²SCAN+rVV10", "program": "dft", "known_error": "On metals with no moment on V to Ni or in an f shell in our tests, it told rightly whether a magnet has a net moment or is an antiferromagnet in 4 of 7, gave moments to 7 of 18 that have no magnetic order, and made weak magnets' moments several times too large. Its competing phases and elements may have used any of our builds. Put on one zero, their energies agreed within 0.13 meV per atom in nine of ten, but about one magnetic run in fifty ended in another state."}, "notes": ["The moments are spins alone, and a site's is that within a sphere whose radius is about 0.4 of its atom's shortest bond.", "The values with spin–orbit coupling rest on a further run, with no atom moved and the spins started along c. All the others leave it out.", "r²SCAN+rVV10 can give a metal moments that are too large, or that the real one lacks, and can choose the wrong order."], "caution": "Some of these results are doubtful; see the notes after them.", "values": {"magnetic_order": "antiferromagnetic", "kind_of_order_is_decided_in_this_method": true, "net_moment_μB_per_formula_unit": 0.0, "site_moments_μB": {"Y": [0.19, -0.19]}, "with_spin_orbit": {"sizes_of_spin_moments_μB": {"Y": 0.19}}, "without_it_on_the_same_k_points": {"sizes_of_spin_moments_μB": {"Y": 0.19}}, "list_of_orders": [{"order": "the ground state's order (spins opposed in none of the Y–Y pairs at 3.61 Å, all at 4.12 Å and none at 4.55 Å)", "energy_meV_per_magnetic_atom": -29}, {"order": "parallel spins (0.3 μB on only 1/4 of the Y)", "energy_meV_per_magnetic_atom": -25}, {"order": "parallel spins (0.2 μB on only half of the Y)", "energy_meV_per_magnetic_atom": -23}, {"order": "parallel spins (0.2 μB on only 3/4 of the Y)", "energy_meV_per_magnetic_atom": -22}, {"order": "weak moments", "energy_meV_per_magnetic_atom": -15.7}, {"order": "parallel spins (0.2 μB on La)", "energy_meV_per_magnetic_atom": 0}]}, "structure": {"cell": {"a": 8.476, "c": 4.081}, "sites": [["La", "2a", 0, 0, 0], ["Y", "4h", 0.1513, 0.6513, 0.5], ["Sb", "4g", 0.3532, 0.8532, 0]], "relaxed_in": "r²SCAN+rVV10", "starting_structure": "a calculated one from the Alexandria database"}, "ground_state": {"method": "r²SCAN+rVV10", "program": "dft", "energy_above_hull_meV_per_atom": 77}, "notes_on_the_results": {"notes": ["By their coarse meshes of k-points, the list's energies can be several meV off.", "Spins are parallel out to 3.63 Å, and opposed in all of the Y–Y pairs at 4.08 Å and in none at 4.56 Å. The spins form alternating (001) layers, 4.1 Å apart.", "This is the lowest state found from 19 collinear starts. The list's distances and energies, per Y, are from rougher runs with fewer k-points, on the structure relaxed from parallel spins. With the two compared states relaxed and with the full k-points, this state lies 4.7 meV per Y below parallel spins. The list leaves out further states, from −19.4 up."]}}